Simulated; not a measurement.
{"formula": "YCdIO6", "space_group": "P-31c", "property": "spin–orbit splittings at the band edges", "method": {"name": "r²SCAN with spin–orbit coupling", "program": "dft", "known_error": "In our tests on 11 semiconductors with no atom heavier than tellurium, r²SCAN's split-off energies were typically 5% under the measured ones (in Carrier and Wei, arXiv:cond-mat/0403409), while its gaps are usually too narrow, and its spin splittings have had only one test against measurement (Sakano et al., arXiv:1205.3005)."}, "notes": ["The bands, and so the gap, were made self-consistent with spin–orbit coupling, with no atom moved.", "The crystal has an inversion, which with time reversal keeps every level twofold, so no band's spins are split.", "The remaining notes are on the crystal's structure and ground state.", "The gap of an oxide of Zn, Cd, In or tetravalent Sn in r²SCAN is often half the real one."], "values": {"r²SCAN_gap_without_the_coupling_eV": 2.29, "r²SCAN_gap_with_the_coupling_eV": 2.29, "valence_top_at": "M", "conduction_bottom_at": "Γ", "valence_spin_splitting_meV": 0, "valence_spin_splitting_coefficient_α_eV_Å": 0, "conduction_spin_splitting_meV": 0, "conduction_spin_splitting_coefficient_α_eV_Å": 0}, "structure": {"cell": {"a": 5.559, "c": 9.057}, "sites": [["Y", "2c", "1/3", "2/3", 0.25], ["Cd", "2b", 0, 0, 0], ["I", "2d", "2/3", "1/3", 0.25], ["O", "12i", 0.0508, 0.3866, 0.6337]], "relaxed_in": "r²SCAN", "starting_structure": "a calculated one from the Alexandria database"}, "ground_state": {"method": "r²SCAN", "program": "dft", "energy_above_hull_meV_per_atom": 55, "magnetic_order": "none"}, "notes_on_the_results": {"notes": ["Without the coupling, neither edge is a threefold level that lies clear of the other bands, so no split-off energy is given."]}, "run_times": {"this_property": ["r²SCAN+SOC single point with band energies (18 atoms, 48 k-points, with a search for the band edges over many further k-points): 13 s on 16 vCPUs (Intel Xeon)."]}}